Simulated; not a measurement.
{"material": "amorphous Al₂O₃ on monolayer MoS₂", "family": "amorphous insulators on monolayer channels", "design": {"channel": "MoS2", "host": "Al", "guest": "Al", "share": 0.4, "nitrogen": 0}, "what": "one periodic stack of amorphous Al₂O₃ and monolayer MoS₂, with two interfaces", "formula": "Al54Mo12H8O85S24", "method": "A stack is periodic, with one perfect trigonal prismatic sheet of 12 formula units between the two faces of a film of the insulator. The film was melted and quenched alone by the learned potential PET-MAD, with every mass set to 25 u, and four hydrogens on each face, which extra anions balance (two H₂O in an oxide). Restraints kept it within 21 Å, the anions apart, and each hydrogen on an anion near its face. That potential, with D3's dispersion, laid the sheet on the film and set the stack's height. Then r²SCAN+rVV10 relaxed its atoms for up to about eight steps at Γ, and r²SCAN at one other k-point lined up the sheet and the film's middle by the potentials at their atoms. The insulator's edges are medians over 6 cells of the glass alone, which PET-MAD quenched and r²SCAN relaxed. They are from PBE0 with 1/ε∞ of exact exchange, in one snapshot of PET-MAD's zero-point and 300 K vibrations. The sheet is cut from the 2H crystal, as r²SCAN+rVV10 relaxes that. Its edges are the free sheet's in HSE06, each moved as spin–orbit coupling moves r²SCAN's. The code is our DFT code, but for the crystal, the spin–orbit shifts and the glass's ε∞, which are VASP's.", "check_against_measurements": {"summary": "This method failed its check, against 20 barriers for holes by photoemission on MoS₂ and WS₂ of one or more layers. A change of insulator was 1.31 eV off (root mean square), where 0.5 was allowed and predicting no change gives 1.28. The values were 1.0 eV off, and the worst, one each of TiO₂ and ZnO, 2.5 eV. Three changes of channel on silica were 0.95 eV off, against 0.57. Six conduction edges by internal photoemission were from 0.4 eV too low to 1.4 eV too high. These figures are from before hydrogen was tethered to the anions in the melt. The channel's gap, which the barrier for electrons subtracts, is unchecked, as are the density, the permittivity and the bonds.", "properties": {}}, "caveats": ["The barriers rest on the dipoles of the film's faces, which the potential and the assumed amount of hydrogen set, and the standard errors leave that out. The potential feels no long-range field, and nothing keeps a film unpolarised. So a stack's barriers are for the film's middle, between faces whose own can differ by 2 eV. An insulator that is grown on a sheet may meet it quite differently, and its screening of the sheet's gap isn't included.", "A stack has a gap if r²SCAN gives it over 0.3 eV at its one k-point. The others are averaged in, and the mean is unsound if they are the majority.", "By our own rule, a cell is partly crystallised if its cations' strongest Bragg peak is over half a perfect crystal's. Glassy ones have 0.15 to 0.4 of it, and some lie between.", "The hybrid's gaps of these glasses can miss those of real films by about 2 eV either way. Silica's is 9.9 eV against a measured 8.9 (Afanas'ev and Stesmans, 2000).", "The quick quench leaves defects in some films, such as molecules of water, or silicon with under four anions."], "against_photoemission": "In this design's mean, the insulator's conduction edge over the channel's valence edge is 0.23 eV above one group's measured value, and the barrier for holes is 0.39 eV below one group's measured value. In this design's estimate for four sheets, against channels of more than one layer, the barrier for holes is 0.30 eV above the median of 2 series of measurements (whose values span 0.0 eV).", "this_stack": {"electron_barrier_ev": 2.467, "hole_barrier_ev": 2.694, "r2scan_gap_at_one_k_point_ev": 2.107}, "mean_of_all_stacks": {"electron_barrier_ev": 2.238, "hole_barrier_ev": 2.924, "percent_with_a_gap": 100.0}, "partly_crystallised": false, "strongest_bragg_peak_of_the_cations": 0.188, "closest_pair_across_without_hydrogen": {"atoms": "S–O", "angstrom": 2.98}, "hydrogens_on_no_anion": 0, "quench_ps": 14.7, "structure_from_learned_potential": {"lattice_angstrom": [[11.0, 0.0, 0.0], [-5.5, 9.526, 0.0], [0.0, 0.0, 24.737]], "sites_fractional": [["Mo", 0.1643, 0.664, 0.0571], ["S", 0.8298, 0.3332, 0.9948], ["S", 0.8318, 0.3311, 0.1201], ["Mo", 0.33, 0.9969, 0.0571], ["S", 0.9965, 0.664, 0.9949], ["S", 0.9983, 0.6649, 0.1205], ["Mo", 0.1642, 0.163, 0.0569], ["S", 0.8303, 0.8296, 0.9949], ["S", 0.8311, 0.8319, 0.1207], ["Mo", 0.3308, 0.4973, 0.0568], ["S", 0.9978, 0.1634, 0.994], ["S", 0.9982, 0.1647, 0.1195], ["Mo", 0.497, 0.8311, 0.0575], ["S", 0.1643, 0.4978, 0.9934], ["S", 0.1637, 0.4955, 0.1188], ["Mo", 0.4978, 0.3311, 0.0576], ["S", 0.1635, 0.9963, 0.9944], ["S", 0.1645, 0.9981, 0.1201], ["Mo", 0.664, 0.6652, 0.0582], ["S", 0.3315, 0.3304, 0.9943], ["S", 0.33, 0.3306, 0.1199], ["Mo", 0.8308, 0.997, 0.0572], ["S", 0.4981, 0.6653, 0.9951], ["S", 0.496, 0.6643, 0.1204], ["Mo", 0.6642, 0.1645, 0.0573], ["S", 0.3311, 0.8311, 0.9944], ["S", 0.3304, 0.8313, 0.1201], ["Mo", 0.8307, 0.4985, 0.0582], ["S", 0.4977, 0.1643, 0.9945], ["S", 0.497, 0.1637, 0.1202], ["Mo", 0.9975, 0.8311, 0.0577], ["S", 0.6651, 0.5002, 0.9959], ["S", 0.6635, 0.498, 0.1209], ["Mo", 0.9975, 0.3307, 0.0563], ["S", 0.6639, 0.9976, 0.9946], ["S", 0.6644, 0.998, 0.1201], ["O", 0.3504, 0.0258, 0.5639], ["O", 0.832, 0.2915, 0.5101], ["Al", 0.7958, 0.1036, 0.8386], ["Al", 0.2572, 0.5941, 0.7615], ["O", 0.4416, 0.3627, 0.696], ["Al", 0.0986, 0.0239, 0.3669], ["O", 0.3968, 0.1612, 0.3799], ["Al", 0.0679, 0.9585, 0.6806], ["O", 0.4483, 0.0538, 0.6541], ["O", 0.7136, 0.9749, 0.7004], ["Al", 0.9838, 0.0826, 0.4963], ["Al", 0.088, 0.6175, 0.6682], ["Al", 0.4685, 0.0498, 0.7945], ["O", 0.1533, 0.7735, 0.6216], ["Al", 0.3676, 0.298, 0.3892], ["Al", 0.3818, 0.2995, 0.7672], ["O", 0.6323, 0.5802, 0.6434], ["O", 0.6568, 0.4391, 0.4405], ["O", 0.8074, 0.4351, 0.8128], ["O", 0.888, 0.8963, 0.7738], ["O", 0.5623, 0.0514, 0.3125], ["Al", 0.1895, 0.6015, 0.2937], ["O", 0.1333, 0.8756, 0.3564], ["O", 0.1304, 0.4015, 0.4157], ["O", 0.7377, 0.407, 0.3451], ["Al", 0.6988, 0.0223, 0.4337], ["O", 0.6409, 0.8014, 0.5844], ["Al", 0.4741, 0.4227, 0.6205], ["O", 0.6807, 0.9294, 0.3739], ["O", 0.9136, 0.4284, 0.4282], ["O", 0.0356, 0.5981, 0.3266], ["O", 0.2194, 0.7063, 0.7226], ["Al", 0.5692, 0.8448, 0.7542], ["Al", 0.9753, 0.8412, 0.4668], ["Al", 0.2221, 0.6169, 0.5554], ["O", 0.1116, 0.4827, 0.8047], ["O", 0.6799, 0.2292, 0.6926], ["O", 0.4266, 0.6393, 0.4108], ["Al", 0.9854, 0.7319, 0.3165], ["O", 0.1928, 0.6776, 0.4279], ["O", 0.5664, 0.7014, 0.7155], ["O", 0.1001, 0.0112, 0.6127], ["O", 0.5465, 0.3026, 0.6206], ["Al", 0.2266, 0.4423, 0.649], ["O", 0.2801, 0.5335, 0.5106], ["Al", 0.9682, 0.3076, 0.4605], ["O", 0.3224, 0.762, 0.3211], ["O", 0.03, 0.8181, 0.2543], ["O", 0.9359, 0.6869, 0.436], ["O", 0.6084, 0.6147, 0.5053], ["O", 0.9057, 0.5396, 0.6358], ["O", 0.4575, 0.1898, 0.7592], ["O", 0.6313, 0.378, 0.8789], ["O", 0.9652, 0.3178, 0.3279], ["Al", 0.0166, 0.7077, 0.5695], ["Al", 0.6863, 0.5024, 0.8213], ["O", 0.213, 0.4416, 0.7204], ["Al", 0.5108, 0.2228, 0.6873], ["O", 0.0868, 0.8499, 0.5215], ["Al", 0.8451, 0.3605, 0.6682], ["Al", 0.8999, 0.4233, 0.3514], ["O", 0.6005, 0.716, 0.8702], ["O", 0.5282, 0.4647, 0.7883], ["Al", 0.3446, 0.8924, 0.6145], ["Al", 0.7437, 0.8077, 0.3464], ["Al", 0.0212, 0.6025, 0.4565], ["Al", 0.7339, 0.2944, 0.8607], ["O", 0.9737, 0.467, 0.7159], ["O", 0.0423, 0.9998, 0.4324], ["Al", 0.5297, 0.4168, 0.4944], ["O", 0.1687, 0.59, 0.2257], ["O", 0.8584, 0.8777, 0.5018], ["Al", 0.5834, 0.7119, 0.4529], ["O", 0.3077, 0.9218, 0.8173], ["Al", 0.6901, 0.5282, 0.3747], ["Al", 0.7127, 0.3178, 0.4658], ["O", 0.8936, 0.2676, 0.6267], ["Al", 0.5541, 0.8852, 0.5523], ["O", 0.5628, 0.739, 0.3119], ["O", 0.0228, 0.7006, 0.7798], ["O", 0.8509, 0.6955, 0.5809], ["Al", 0.5398, 0.7197, 0.6442], ["O", 0.1925, 0.9613, 0.7212], ["O", 0.9009, 0.0804, 0.5645], ["Al", 0.8211, 0.1869, 0.5663], ["O", 0.1888, 0.2149, 0.3567], ["O", 0.9333, 0.955, 0.3264], ["Al", 0.105, 0.3195, 0.7775], ["O", 0.0004, 0.0799, 0.6873], ["O", 0.8553, 0.2506, 0.8814], ["Al", 0.2623, 0.5609, 0.442], ["O", 0.3649, 0.793, 0.5556], ["Al", 0.0287, 0.1322, 0.6172], ["O", 0.8065, 0.6792, 0.3277], ["Al", 0.441, 0.579, 0.3428], ["O", 0.9266, 0.1795, 0.7807], ["Al", 0.7432, 0.7473, 0.547], ["O", 0.3661, 0.3573, 0.4557], ["Al", 0.522, 0.1701, 0.5726], ["Al", 0.5793, 0.5441, 0.7199], ["Al", 0.249, 0.3279, 0.5212], ["O", 0.7914, 0.6824, 0.8259], ["Al", 0.2543, 0.8154, 0.3772], ["O", 0.4816, 0.851, 0.6437], ["Al", 0.5194, 0.1116, 0.376], ["O", 0.8775, 0.1203, 0.4479], ["O", 0.4161, 0.3815, 0.5533], ["O", 0.6963, 0.9332, 0.8041], ["O", 0.6272, 0.0733, 0.5687], ["O", 0.4944, 0.455, 0.354], ["Al", 0.1992, 0.8406, 0.7635], ["O", 0.6029, 0.8765, 0.4816], ["O", 0.1789, 0.2963, 0.6098], ["O", 0.5774, 0.2804, 0.5151], ["O", 0.1627, 0.5469, 0.6217], ["O", 0.073, 0.2826, 0.5061], ["Al", 0.8865, 0.7371, 0.7594], ["O", 0.226, 0.2693, 0.793], ["Al", 0.5884, 0.0261, 0.6813], ["Al", 0.1893, 0.0136, 0.5537], ["O", 0.6898, 0.6987, 0.4043], ["Al", 0.1213, 0.3344, 0.3502], ["O", 0.6565, 0.1615, 0.4242], ["O", 0.4984, 0.9557, 0.7436], ["O", 0.0596, 0.5998, 0.5271], ["O", 0.6269, 0.1287, 0.8319], ["O", 0.1664, 0.1341, 0.5187], ["O", 0.4019, 0.5456, 0.6309], ["Al", 0.5135, 0.8706, 0.338], ["O", 0.4318, 0.9296, 0.3936], ["Al", 0.9748, 0.5191, 0.7835], ["O", 0.9289, 0.7859, 0.6864], ["Al", 0.8681, 0.0264, 0.7381], ["O", 0.8531, 0.9926, 0.8773], ["O", 0.752, 0.5709, 0.7279], ["O", 0.418, 0.7009, 0.7943], ["Al", 0.8116, 0.6305, 0.6521], ["Al", 0.7662, 0.8307, 0.8372], ["O", 0.2608, 0.4931, 0.3191], ["H", 0.6424, 0.1104, 0.2904], ["H", 0.9526, 0.9328, 0.29], ["H", 0.1266, 0.6385, 0.2088], ["H", 0.971, 0.775, 0.2234], ["H", 0.5662, 0.3622, 0.9076], ["H", 0.5747, 0.7612, 0.8975], ["H", 0.4629, 0.6804, 0.8255], ["H", 0.9225, 0.0286, 0.9054]]}, "structure_after_r2scan": {"lattice_angstrom": [[11.0, 0.0, 0.0], [-5.5, 9.526, 0.0], [0.0, 0.0, 24.737]], "sites_fractional": [["Mo", 0.0826, 0.6543, 0.053], ["S", 0.7496, 0.3222, 0.9906], ["S", 0.7494, 0.3213, 0.1163], ["Mo", 0.2494, 0.9879, 0.0532], ["S", 0.9154, 0.6549, 0.9903], ["S", 0.9165, 0.6545, 0.1167], ["Mo", 0.0828, 0.1549, 0.054], ["S", 0.7497, 0.8215, 0.9912], ["S", 0.7497, 0.8218, 0.1172], ["Mo", 0.249, 0.4883, 0.0533], ["S", 0.917, 0.1549, 0.9908], ["S", 0.9164, 0.1558, 0.117], ["Mo", 0.416, 0.8215, 0.0534], ["S", 0.0827, 0.4878, 0.9895], ["S", 0.0814, 0.4868, 0.1157], ["Mo", 0.4159, 0.3216, 0.0538], ["S", 0.082, 0.9881, 0.9905], ["S", 0.0835, 0.9882, 0.1168], ["Mo", 0.5825, 0.6553, 0.0539], ["S", 0.249, 0.321, 0.9905], ["S", 0.2496, 0.3224, 0.1169], ["Mo", 0.7503, 0.9886, 0.0539], ["S", 0.4162, 0.655, 0.9904], ["S", 0.4153, 0.6548, 0.1167], ["Mo", 0.5825, 0.1547, 0.0532], ["S", 0.2496, 0.8213, 0.99], ["S", 0.2491, 0.8212, 0.1163], ["Mo", 0.7489, 0.4885, 0.0537], ["S", 0.4161, 0.1554, 0.99], ["S", 0.416, 0.1543, 0.1165], ["Mo", 0.9162, 0.8215, 0.0539], ["S", 0.5822, 0.4893, 0.9909], ["S", 0.5825, 0.4883, 0.117], ["Mo", 0.9163, 0.3214, 0.0529], ["S", 0.5838, 0.9881, 0.9902], ["S", 0.5827, 0.9885, 0.1165], ["O", 0.3711, 0.0275, 0.5646], ["O", 0.8534, 0.2937, 0.5109], ["Al", 0.813, 0.1051, 0.8406], ["Al", 0.275, 0.5968, 0.7631], ["O", 0.4574, 0.3638, 0.6972], ["Al", 0.1219, 0.0272, 0.3674], ["O", 0.4185, 0.1631, 0.3801], ["Al", 0.0858, 0.9584, 0.6816], ["O", 0.4645, 0.054, 0.656], ["O", 0.7307, 0.9784, 0.7035], ["Al", 0.0057, 0.0862, 0.4976], ["Al", 0.106, 0.6188, 0.6695], ["Al", 0.485, 0.052, 0.7965], ["O", 0.1722, 0.7751, 0.6227], ["Al", 0.3913, 0.3012, 0.389], ["Al", 0.3981, 0.3015, 0.7685], ["O", 0.6506, 0.5806, 0.6449], ["O", 0.6788, 0.4417, 0.4411], ["O", 0.827, 0.4388, 0.8152], ["O", 0.9007, 0.8965, 0.7747], ["O", 0.5854, 0.0531, 0.314], ["Al", 0.2141, 0.605, 0.2935], ["O", 0.1549, 0.8778, 0.3558], ["O", 0.1532, 0.4043, 0.4164], ["O", 0.7636, 0.4144, 0.3455], ["Al", 0.7209, 0.0255, 0.435], ["O", 0.6604, 0.8038, 0.5856], ["Al", 0.4905, 0.4237, 0.6213], ["O", 0.702, 0.9305, 0.3758], ["O", 0.936, 0.4307, 0.4288], ["O", 0.0599, 0.6006, 0.3262], ["O", 0.2364, 0.7083, 0.7242], ["Al", 0.5874, 0.848, 0.7564], ["Al", 0.9958, 0.8439, 0.4674], ["Al", 0.2426, 0.6183, 0.5564], ["O", 0.13, 0.4855, 0.8067], ["O", 0.696, 0.2311, 0.6944], ["O", 0.4492, 0.6424, 0.4109], ["Al", 0.0074, 0.7331, 0.3157], ["O", 0.2134, 0.6797, 0.4279], ["O", 0.5848, 0.7046, 0.7169], ["O", 0.1207, 0.0122, 0.6138], ["O", 0.5607, 0.302, 0.6217], ["Al", 0.2455, 0.4445, 0.651], ["O", 0.3016, 0.5371, 0.5106], ["Al", 0.9907, 0.3106, 0.4615], ["O", 0.3451, 0.7651, 0.3216], ["O", 0.0521, 0.8134, 0.2526], ["O", 0.9568, 0.6894, 0.4368], ["O", 0.6304, 0.6187, 0.5057], ["O", 0.9227, 0.54, 0.6378], ["O", 0.4736, 0.1915, 0.7607], ["O", 0.6444, 0.3794, 0.8782], ["O", 0.9865, 0.3192, 0.3289], ["Al", 0.037, 0.7108, 0.5703], ["Al", 0.7037, 0.5044, 0.8209], ["O", 0.2313, 0.4446, 0.7223], ["Al", 0.5261, 0.2234, 0.6886], ["O", 0.107, 0.8527, 0.5223], ["Al", 0.862, 0.3621, 0.6704], ["Al", 0.9236, 0.4268, 0.3519], ["O", 0.6169, 0.7161, 0.8729], ["O", 0.5439, 0.4674, 0.7893], ["Al", 0.3647, 0.8943, 0.6156], ["Al", 0.7659, 0.8104, 0.3469], ["Al", 0.0426, 0.6053, 0.4572], ["Al", 0.7499, 0.2968, 0.8625], ["O", 0.9916, 0.4686, 0.7179], ["O", 0.0645, 0.0022, 0.4329], ["Al", 0.5526, 0.4211, 0.495], ["O", 0.2009, 0.5943, 0.2251], ["O", 0.8799, 0.881, 0.5029], ["Al", 0.606, 0.7159, 0.4531], ["O", 0.3241, 0.9238, 0.8195], ["Al", 0.7146, 0.5332, 0.3756], ["Al", 0.7341, 0.3204, 0.4667], ["O", 0.9102, 0.2706, 0.6282], ["Al", 0.5742, 0.8879, 0.5531], ["O", 0.5859, 0.7423, 0.3123], ["O", 0.0403, 0.7032, 0.7816], ["O", 0.8709, 0.6978, 0.582], ["Al", 0.5586, 0.7228, 0.6455], ["O", 0.2095, 0.9637, 0.7232], ["O", 0.9226, 0.0844, 0.5659], ["Al", 0.8412, 0.1899, 0.5677], ["O", 0.2117, 0.218, 0.3573], ["O", 0.9554, 0.9592, 0.3273], ["Al", 0.1225, 0.3223, 0.7795], ["O", 0.0171, 0.0785, 0.6879], ["O", 0.8717, 0.2526, 0.8831], ["Al", 0.2848, 0.565, 0.4421], ["O", 0.3851, 0.7948, 0.5567], ["Al", 0.0505, 0.1337, 0.6183], ["O", 0.8298, 0.6836, 0.3278], ["Al", 0.4637, 0.5818, 0.343], ["O", 0.9444, 0.1812, 0.7821], ["Al", 0.7638, 0.7507, 0.548], ["O", 0.3891, 0.3599, 0.4556], ["Al", 0.5419, 0.1729, 0.5732], ["Al", 0.5958, 0.5459, 0.7209], ["Al", 0.273, 0.3318, 0.5189], ["O", 0.8085, 0.6844, 0.8279], ["Al", 0.2753, 0.8176, 0.3773], ["O", 0.5011, 0.8537, 0.6452], ["Al", 0.5395, 0.1114, 0.3772], ["O", 0.8995, 0.1231, 0.449], ["O", 0.4369, 0.3863, 0.5534], ["O", 0.7093, 0.9338, 0.8081], ["O", 0.6469, 0.0758, 0.5692], ["O", 0.518, 0.4586, 0.3543], ["Al", 0.2167, 0.8432, 0.7653], ["O", 0.6243, 0.8794, 0.4826], ["O", 0.2006, 0.2969, 0.6139], ["O", 0.5997, 0.2848, 0.5164], ["O", 0.1818, 0.5486, 0.6229], ["O", 0.0958, 0.2864, 0.5072], ["Al", 0.9032, 0.7391, 0.7613], ["O", 0.2419, 0.2699, 0.7948], ["Al", 0.6053, 0.0284, 0.6836], ["Al", 0.2103, 0.016, 0.5546], ["O", 0.7126, 0.7016, 0.4049], ["Al", 0.1432, 0.3369, 0.3508], ["O", 0.6773, 0.1634, 0.4253], ["O", 0.5145, 0.9573, 0.7457], ["O", 0.0805, 0.6027, 0.5279], ["O", 0.6432, 0.1314, 0.8337], ["O", 0.1884, 0.1373, 0.5197], ["O", 0.4206, 0.5488, 0.6322], ["Al", 0.5353, 0.8723, 0.3393], ["O", 0.4522, 0.9304, 0.3949], ["Al", 0.9934, 0.5218, 0.7854], ["O", 0.9464, 0.7864, 0.6879], ["Al", 0.8876, 0.0297, 0.7389], ["O", 0.8753, 0.9944, 0.8783], ["O", 0.7682, 0.5717, 0.7306], ["O", 0.4353, 0.703, 0.7959], ["Al", 0.8297, 0.6316, 0.6534], ["Al", 0.7819, 0.8316, 0.8389], ["O", 0.2832, 0.4957, 0.3198], ["H", 0.6672, 0.1135, 0.2928], ["H", 0.973, 0.9405, 0.2904], ["H", 0.1723, 0.6537, 0.2074], ["H", 0.9914, 0.7692, 0.2223], ["H", 0.5668, 0.3549, 0.9022], ["H", 0.584, 0.7643, 0.8959], ["H", 0.4786, 0.6792, 0.8266], ["H", 0.9577, 0.033, 0.9004]]}, "definitions": "The barrier for holes is the channel's valence edge less the insulator's, and that for electrons is the insulator's conduction edge less the channel's. By our own rule, the glass's valence edge passes over one filled level for every 20 anions, which in oxides usually puts it 0.2 to 0.7 eV under the highest, and with nitrogen can put it further. Its conduction edge passes over up to as many empty levels that are spread over fewer than ten atoms.", "run_times": ["r²SCAN and HSE06 on the channel in our DFT code, 2 runs (3 to 12 atoms): 8 to 30 s each on 16 vCPUs (AMD EPYC, Intel Xeon).", "melt, quench and vibrations of the glass with PET-MAD, 6 runs (125 atoms): 1,840 to 2,189 s each on 4 vCPUs (Intel Xeon).", "r²SCAN relaxation of the glass in our DFT code, 6 runs (125 atoms): 111 to 282 s each on 16 vCPUs (AMD EPYC, Intel Xeon).", "levels of the glass in our DFT code, once with HSE06 and twice with dielectric-dependent PBE0, 6 runs (125 atoms): 141 to 354 s each on 16 vCPUs (AMD EPYC, Intel Xeon).", "melt and quench of the film with PET-MAD, 16 runs (147 atoms): 1,291 to 2,036 s each on 4 vCPUs (AMD EPYC, Intel Xeon).", "relaxation of the sheet on the film with PET-MAD and D3, 16 runs (183 atoms): 588 to 956 s each on 4 vCPUs (AMD EPYC).", "r²SCAN+rVV10 relaxation of the stack in our DFT code, 16 runs (183 atoms): 47 to 216 s each on 16 vCPUs (AMD EPYC, Intel Xeon)."]}